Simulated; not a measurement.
{"formula": "Fr2Tl3Cl5", "space_group": "C2/m", "property": "spin–orbit splittings at the band edges", "method": {"name": "r²SCAN with spin–orbit coupling", "program": "dft", "known_error": "In our tests on 11 semiconductors with no atom heavier than tellurium, r²SCAN's split-off energies were typically 5% under the measured ones (in Carrier and Wei, arXiv:cond-mat/0403409), while its gaps are usually too narrow, and its spin splittings have had only one test against measurement (Sakano et al., arXiv:1205.3005)."}, "notes": ["The bands, and so the gap, were made self-consistent with spin–orbit coupling, with no atom moved.", "The crystal has an inversion, which with time reversal keeps every level twofold, so no band's spins are split.", "Coordinates of k are in the reciprocal axes of the conventional cell.", "The remaining notes are on the crystal's structure and ground state.", "Nearly all the compounds of Fr from which the hull is built are copies of like elements' compounds, so a missing competing phase is likelier than usual.", "Without spin–orbit coupling, the gap in r²SCAN+rVV10 of a halide of Tl or Pb is typically about 10% too narrow.", "With spin–orbit coupling a gap in r²SCAN+rVV10 is usually too narrow, so it needn't be nearer the real one than the gap without."], "structure": {"cell": {"a": 16.85, "b": 4.539, "c": 11.945, "beta": 126.36}, "sites": [["Fr", "4i", 0.1684, 0, 0.7665], ["Tl", "2a", 0, 0, 0], ["Tl", "4i", 0.3866, 0, 0.6291], ["Cl", "2d", 0, 0.5, 0.5], ["Cl", "4i", 0.2033, 0, 0.3052], ["Cl", "4i", 0.4082, 0, 0.0826]], "relaxed_in": "r²SCAN+rVV10", "starting_structure": "a guess, made by putting other elements into another crystal's structure, with its cell estimated from like compounds, by learned potentials and a fit to DFT's volumes"}, "values": {"r²SCAN_gap_without_the_coupling_eV": 3.26, "r²SCAN_gap_with_the_coupling_eV": 3.08, "valence_top_at": "zone-boundary point k = (0.5, 0.5, 0)", "conduction_bottom_at": "zone-boundary point k = (0.5, 0.5, 0)", "valence_spin_splitting_meV": 0, "valence_spin_splitting_coefficient_α_eV_Å": 0, "conduction_spin_splitting_meV": 0, "conduction_spin_splitting_coefficient_α_eV_Å": 0}, "ground_state": {"method": "r²SCAN+rVV10", "program": "dft", "energy_above_hull_meV_per_atom": 52, "magnetic_order": "none"}, "notes_on_the_results": {"notes": ["Without the coupling, neither edge is a threefold level that lies clear of the other bands, so no split-off energy is given."]}, "run_times": {"this_property": ["r²SCAN single point, 2 runs (10 atoms): 8 s (30 k-points) and 36 s (120 k-points) on 4 vCPUs (AMD EPYC).", "r²SCAN single point with band energies (10 atoms, 30 k-points, bands at 66 k-points): 13 s on 16 vCPUs (AMD EPYC).", "r²SCAN single point with band energies (10 atoms, 30 k-points, bands at 38 k-points): 33 s on 4 vCPUs (AMD EPYC).", "r²SCAN+SOC single point with band energies (10 atoms, 30 k-points, with a search for the band edges): 2.6 min on 16 vCPUs (AMD EPYC).", "Together these used 50 vCPU-minutes."]}}